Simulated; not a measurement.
{"formula": "YFe", "space_group": "Pnma", "property": "magnetic ground state among collinear orders", "method": {"name": "r²SCAN", "program": "dft", "known_error": "On metals of V to Ni other than oxides and halides in our tests, it told rightly whether a magnet has a net moment or is an antiferromagnet in 82 of 96, made strong magnets' net moments 14% too large on average, and gave moments to 13 of 22 that have no magnetic order. Its competing phases and elements may have used any of our builds. Put on one zero, their energies agreed within 0.13 meV per atom in nine of ten, but about one magnetic run in fifty ended in another state."}, "notes": ["The moments are spins alone, and a site's is that within a sphere whose radius is about 0.4 of its atom's shortest bond.", "r²SCAN puts the magnetic metals Cr, Fe and Co too low in energy beside many of their compounds, so one that has been made can seem unstable, most of all where that element is among its competing phases.", "Plain r²SCAN's moments in the antiferromagnetic metals that we tested were about right where the measured ones are large, but 1 to 2 μB too high where those are about 2 μB or less. Plain r²SCAN also gives moments, small or large, to many metals that have no magnetic order."], "caution": "Some of these results are doubtful; see the notes after them.", "structure": {"cell": {"a": 7.75, "b": 3.888, "c": 5.865}, "sites": [["Y", "4c", 0.1794, 0.25, 0.1223], ["Fe", "4c", 0.0268, 0.25, 0.6102]], "relaxed_in": "r²SCAN", "starting_structure": "a calculated one from the Open Quantum Materials Database"}, "values": {"magnetic_order": "antiferromagnetic", "kind_of_order_is_decided_in_this_method": true, "net_moment_μB_per_formula_unit": 0.0, "site_moments_μB": {"Y": [0.22, -0.22, 0.05, -0.05], "Fe": [2.63, -2.63, 2.56, -2.56]}, "list_of_orders": [{"order": "parallel spins", "energy_meV_per_magnetic_atom": 0}, {"order": "the ground state's order (spins opposed in none of the Fe–Fe pairs at 2.39 Å, half at 4.12 Å and half at 5.73 Å)", "energy_meV_per_magnetic_atom": 5.6}, {"order": "spins opposed in none of the Fe–Fe pairs at 2.39 Å, all at 4.12 Å and all at 5.73 Å", "energy_meV_per_magnetic_atom": 76}, {"order": "spins opposed in half of the Fe–Fe pairs at 2.39 Å, none at 4.12 Å and none at 5.73 Å", "energy_meV_per_magnetic_atom": 172}, {"order": "spins opposed in all of the Fe–Fe pairs at 2.39 Å, none at 4.12 Å and none at 5.73 Å", "energy_meV_per_magnetic_atom": 332}]}, "ground_state": {"method": "r²SCAN", "program": "dft", "energy_above_hull_meV_per_atom": 124}, "notes_on_the_results": {"notes": ["By their coarse meshes of k-points, the list's energies can be several meV off.", "Spins are parallel out to 3.89 Å, and opposed in half of the Fe–Fe pairs at 4.21 Å and in half at 4.93 Å.", "This is the lowest state found from 16 collinear starts. The list's distances and energies, per Fe, are from rougher runs with fewer k-points, on the structure relaxed from parallel spins. With the two compared states relaxed and with the full k-points, this state lies 28 meV per Fe below parallel spins. The list leaves out further states, from +186 up.", "In its magnetic order, a distortion shifts atoms by up to 0.09 Å, which is averaged out in the structure that is given."]}}